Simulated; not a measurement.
{"material": "amorphous SiO₂/largely crystalline HfO₂ with an oxide layer of Y, at 3.6×10¹⁴ cations/cm²", "family": "thinner and thicker dipole layers between amorphous silica and largely crystalline hafnia", "design": {"dopant": "Y", "codopant": null, "share": 50, "cations": 4}, "added_cations_1e14_per_cm2": {"Y": 3.63}, "method": "Learned potentials made this structure. NEP89 quenched the two films, and PET-MAD relaxed them, and then, with every mass set to 25 u, melted the middle of the stack at 5000 K, held it at 3200 K for 4.5 ps, cooled it to 1400 K in 9 ps and then to 100 K, and relaxed it. r²SCAN at 500 eV (PAW, Γ point, dipole correction) then relaxed it for up to 12 steps, towards 0.12 eV/Å. Atoms tagged 0 stayed where the potentials put them, and those tagged 2 moved as one body. The undoped stacks' and crystalline oxides' values were calculated beforehand in the DFT code, with the same PAW files. A threshold shift is the vacuum step of a blank, which is the same stack with a layer of HfO₂, less this stack's. The blank's layer has as many cations as this one. What HSE06 adds to the blank is taken from a blank with eight. No cell was tested for whether bonds still join the silica to the hafnia.", "check_against_measurements": "At this dose the method failed its check. With La, Al and Y, mean shifts from the blank were 0.165 V off, where predicting no shift gives 0.166, though the three came out in the measured order. From the stack with no layer, which wasn't the check's zero, they were 0.05 V off. The measured values were interpolated or scaled from other doses, and the other elements and quantities are unchecked at this one. Measured with Y alone, in other stacks: −0.14 V for 0.1 nm of its oxide, and −0.22 V for 0.7 nm (Zheng et al., IEEE Transactions on Electron Devices, 2022).", "limits": "There is no silicon channel, gate metal or fixed charge, and the layer was put at the interface by hand. The potentials have no explicit long-range electrostatics. PET-MAD's energies favour large dipoles more than r²SCAN's do, so it probably exaggerates differences between layers. The slab's free faces can set its gap. The melt's height is fixed by an assumed volume for each oxide, which the added thickness mostly repeats.", "note": "This is one small glass. Its step scatters from glass to glass by 0.6 to 1.2 V, depending on the layer, so only the mean of many is a prediction. A state's shares are as the DFT code divides it among the atoms, and another division would give other shares.", "zero_of_the_shifts": "The blank only adds HfO₂ to HfO₂, which should shift nothing, yet its vacuum step lies 0.21 ± 0.05 V from that of the stack with no layer, for an unknown cause. So the zero of these shifts is unsure by about that much, and those from the blank were mostly more negative than the measured ones. This layer's mean shift is negative from the blank and positive from the stack with no layer, so the calculation doesn't show which way it moves a threshold.", "threshold_shift_of_all_cells_V": {"mean": -0.165, "standard_error": 0.071, "cells": 128, "mean_from_the_stack_with_no_layer": 0.048}, "r2SCAN": {"vacuum_step_hafnia_less_silica_eV": -0.436, "slab_gap_eV": 4.311, "highest_filled_state_shares": {"O": 0.94, "Si": 0.0, "Hf": 0.03, "Y": 0.03}, "lowest_empty_state_shares": {"O": 0.61, "Si": 0.19, "Hf": 0.05, "Y": 0.15}, "threshold_shift_V": -0.624, "largest_force_left_eV_per_angstrom": 0.091, "dopants": {"Y": {"effective_coordination_number": 5.2, "oxygen_bond_angstrom": 2.282, "share_of_its_oxygens_on_Si": 0.5, "share_of_its_oxygens_on_Hf": 0.75}}, "Si_O_Si_bridges": 42, "oxygens_on_one_Si": 12, "O_O_bonds": 0}, "structure_from_the_learned_potentials": {"cell_angstrom": [10.5, 10.5, 28.0], "elements": "O O Si O O O O Si Si O O Si O O O Si O O Si Si Si O O Si O O O Si O O Si Si O O O O O Si Si O O O Si Si O O Si O O Si O O O O O O O O O Si O Si Si O O O O Si Si O O Si Hf O O O Hf Hf O O O Hf O Hf O Hf Hf O O Hf Hf O O O O Hf O O O O Hf Hf O Hf Hf O O O O O O O O O Hf Hf Hf Hf O O O O O Hf O O Hf O O O O Hf O O O Hf Hf O O O Hf O O O Y O O O O Y O Y Y O", "tags": "1000101110101100011011011111001100111011010100010001010111100101000010001122121211112122222221222112121221121122111212221221111111121222112212211111111111", "positions_angstrom": [[2.177, 3.55, 10.966], [0.514, 7.755, 8.19], [7.578, 5.099, 6.228], [5.448, 2.96, 7.582], [3.241, 1.926, 14.927], [6.96, 9.418, 6.011], [8.264, 5.156, 11.744], [1.272, 2.282, 11.342], [2.985, 0.318, 9.77], [1.35, 4.02, 5.644], [2.566, 10.309, 13.33], [0.034, 3.964, 6.628], [1.71, 0.977, 10.51], [7.875, 9.585, 10.092], [3.249, 5.728, 5.874], [6.077, 6.374, 8.482], [7.47, 6.648, 5.654], [8.483, 7.711, 11.584], [2.082, 1.183, 14.073], [3.808, 7.034, 6.638], [8.894, 1.704, 11.62], [10.197, 2.45, 11.022], [5.039, 7.69, 5.809], [6.069, 8.71, 17.333], [0.929, 6.404, 12.737], [0.891, 1.128, 15.216], [7.72, 1.683, 10.491], [3.68, 4.139, 11.316], [6.71, 7.757, 7.915], [0.316, 5.029, 7.82], [7.904, 0.513, 9.369], [3.273, 9.268, 12.28], [4.504, 6.445, 8.012], [2.979, 3.756, 7.715], [8.475, 2.663, 12.875], [3.86, 10.13, 10.987], [8.205, 6.914, 14.22], [4.164, 3.02, 8.539], [8.379, 4.319, 13.135], [7.241, 7.611, 17.001], [4.05, 3.232, 5.391], [1.628, 6.164, 10.005], [5.555, 2.891, 5.976], [8.327, 6.371, 10.629], [9.461, 0.794, 8.822], [3.743, 1.508, 8.948], [9.966, 0.881, 7.293], [9.539, 6.223, 9.61], [0.534, 10.145, 6.98], [2.902, 4.169, 6.124], [2.411, 9.718, 8.719], [6.729, 6.378, 10.046], [6.595, 4.036, 5.464], [4.468, 3.454, 12.503], [0.008, 2.388, 7.016], [1.372, 2.089, 12.934], [6.838, 9.309, 12.644], [3.399, 5.736, 11.744], [2.272, 8.219, 11.527], [0.559, 6.25, 8.831], [9.084, 4.483, 6.062], [8.089, 9.347, 11.677], [1.488, 8.949, 7.634], [4.46, 3.942, 9.865], [8.576, 0.774, 6.482], [6.12, 1.372, 5.801], [6.996, 5.216, 7.764], [7.029, 0.372, 6.737], [2.002, 6.615, 11.546], [2.605, 8.134, 6.748], [6.599, 0.377, 8.361], [6.583, 7.89, 6.291], [2.041, 1.841, 16.927], [2.832, 8.98, 18.937], [6.451, 5.419, 22.601], [1.532, 0.171, 20.795], [4.458, 3.718, 18.38], [2.643, 8.918, 21.076], [0.798, 0.435, 17.858], [9.309, 3.669, 20.596], [9.628, 4.557, 14.138], [0.039, 6.555, 14.598], [2.476, 7.062, 17.209], [9.279, 3.862, 18.447], [4.008, 1.921, 22.565], [1.664, 9.074, 17.167], [0.056, 0.167, 22.182], [4.062, 0.171, 20.601], [9.257, 1.92, 22.556], [2.646, 1.92, 21.085], [7.893, 5.418, 21.073], [9.256, 5.423, 22.552], [6.452, 8.914, 22.601], [2.966, 1.853, 18.851], [1.2, 1.919, 22.609], [5.307, 0.165, 22.186], [4.059, 3.668, 20.601], [1.576, 5.547, 15.349], [2.862, 5.326, 18.996], [6.778, 3.666, 20.794], [1.555, 5.147, 17.357], [5.306, 7.166, 22.179], [8.025, 5.407, 18.93], [5.307, 3.667, 22.186], [7.894, 1.918, 21.078], [0.393, 3.242, 17.216], [5.258, 5.554, 18.149], [1.529, 3.669, 20.795], [8.208, 3.627, 16.732], [5.515, 1.866, 18.669], [9.306, 7.167, 20.59], [6.779, 0.167, 20.791], [7.031, 4.483, 14.026], [5.513, 3.295, 16.629], [6.929, 1.835, 17.101], [0.054, 3.668, 22.184], [4.074, 7.089, 18.518], [2.643, 5.42, 21.079], [1.198, 5.421, 22.603], [9.31, 0.172, 20.594], [5.445, 8.723, 18.864], [4.057, 7.166, 20.595], [6.451, 1.915, 22.605], [4.358, 0.164, 18.543], [1.208, 8.206, 15.283], [4.681, 8.123, 16.648], [9.431, 0.023, 18.43], [7.035, 1.805, 15.08], [3.145, 0.066, 16.888], [4.219, 8.3, 13.201], [6.101, 10.336, 17.133], [0.054, 7.168, 22.176], [10.426, 8.591, 17.986], [1.526, 7.169, 20.784], [4.009, 8.916, 22.551], [7.893, 8.917, 21.071], [7.41, 5.88, 15.664], [8.178, 8.97, 18.973], [6.777, 7.168, 20.784], [1.2, 8.915, 22.601], [9.023, 7.138, 18.335], [9.258, 8.919, 22.546], [4.007, 5.421, 22.556], [2.955, 3.704, 17.011], [3.444, 7.139, 15.071], [8.359, 1.945, 18.902], [9.395, 6.321, 16.411], [9.086, 0.136, 12.115], [5.558, 6.407, 14.87], [5.298, 2.949, 14.473], [0.041, 5.528, 18.605], [9.324, 2.282, 15.224], [6.302, 7.292, 13.003], [8.761, 0.745, 16.716]]}, "structure_after_r2SCAN": {"cell_angstrom": [10.5, 10.5, 28.0], "elements": "O O Si O O O O Si Si O O Si O O O Si O O Si Si Si O O Si O O O Si O O Si Si O O O O O Si Si O O O Si Si O O Si O O Si O O O O O O O O O Si O Si Si O O O O Si Si O O Si Hf O O O Hf Hf O O O Hf O Hf O Hf Hf O O Hf Hf O O O O Hf O O O O Hf Hf O Hf Hf O O O O O O O O O Hf Hf Hf Hf O O O O O Hf O O Hf O O O O Hf O O O Hf Hf O O O Hf O O O Y O O O O Y O Y Y O", "tags": "1000101110101100011011011111001100111011010100010001010111100101000010001122121211112122222221222112121221121122111212221221111111121222112212211111111111", "positions_angstrom": [[2.154, 3.518, 10.894], [0.514, 7.755, 8.19], [7.578, 5.099, 6.228], [5.448, 2.96, 7.582], [3.22, 1.749, 14.787], [6.96, 9.418, 6.011], [8.267, 5.043, 11.649], [1.254, 2.252, 11.279], [3.004, 0.302, 9.76], [1.35, 4.02, 5.644], [2.498, 10.188, 13.185], [0.034, 3.964, 6.628], [1.719, 0.936, 10.491], [7.897, 9.512, 10.043], [3.249, 5.728, 5.874], [6.077, 6.374, 8.482], [7.47, 6.648, 5.654], [8.511, 7.642, 11.56], [2.041, 1.046, 13.942], [3.808, 7.034, 6.638], [8.937, 1.622, 11.542], [10.191, 2.429, 10.916], [5.039, 7.69, 5.809], [6.076, 8.488, 17.161], [0.856, 6.34, 12.578], [0.858, 0.919, 15.068], [7.706, 1.607, 10.481], [3.651, 4.088, 11.281], [6.71, 7.757, 7.915], [0.316, 5.029, 7.82], [7.909, 0.458, 9.354], [3.298, 9.179, 12.192], [4.504, 6.445, 8.012], [2.979, 3.756, 7.715], [8.509, 2.538, 12.803], [3.902, 10.081, 10.931], [8.192, 6.705, 14.122], [4.164, 3.02, 8.539], [8.384, 4.195, 13.036], [7.232, 7.376, 16.829], [4.05, 3.232, 5.391], [1.686, 6.108, 9.928], [5.555, 2.891, 5.976], [8.332, 6.309, 10.608], [9.461, 0.794, 8.822], [3.743, 1.508, 8.948], [9.966, 0.881, 7.293], [9.554, 6.209, 9.596], [0.534, 10.145, 6.98], [2.902, 4.169, 6.124], [2.411, 9.718, 8.719], [6.726, 6.363, 10.04], [6.595, 4.036, 5.464], [4.411, 3.33, 12.431], [0.008, 2.388, 7.016], [1.321, 2.026, 12.866], [6.916, 9.281, 12.62], [3.374, 5.663, 11.757], [2.312, 8.138, 11.425], [0.559, 6.25, 8.831], [9.084, 4.483, 6.062], [8.146, 9.284, 11.628], [1.488, 8.949, 7.634], [4.464, 3.954, 9.845], [8.576, 0.774, 6.482], [6.12, 1.372, 5.801], [6.996, 5.216, 7.764], [7.029, 0.372, 6.737], [2.0, 6.549, 11.476], [2.605, 8.134, 6.748], [6.599, 0.377, 8.361], [6.583, 7.89, 6.291], [2.01, 1.634, 16.771], [2.826, 8.751, 18.736], [6.428, 5.191, 22.394], [1.509, -0.057, 20.588], [4.427, 3.499, 18.187], [2.62, 8.69, 20.87], [0.78, 0.219, 17.691], [9.286, 3.441, 20.39], [9.644, 4.419, 14.012], [0.008, 6.413, 14.47], [2.476, 6.848, 17.009], [9.267, 3.653, 18.255], [3.985, 1.693, 22.358], [1.651, 8.864, 16.992], [0.033, -0.061, 21.975], [4.039, -0.057, 20.394], [9.234, 1.692, 22.35], [2.623, 1.692, 20.879], [7.87, 5.19, 20.866], [9.232, 5.195, 22.346], [6.429, 8.686, 22.395], [2.939, 1.637, 18.658], [1.176, 1.691, 22.402], [5.284, -0.063, 21.979], [4.036, 3.44, 20.395], [1.565, 5.376, 15.152], [2.853, 5.111, 18.79], [6.755, 3.438, 20.587], [1.535, 4.943, 17.155], [5.283, 6.938, 21.972], [8.012, 5.189, 18.72], [5.284, 3.439, 21.98], [7.871, 1.69, 20.872], [0.357, 3.031, 17.006], [5.251, 5.326, 17.931], [1.506, 3.441, 20.589], [8.17, 3.456, 16.543], [5.48, 1.64, 18.475], [9.283, 6.939, 20.383], [6.756, -0.061, 20.585], [7.03, 4.278, 13.914], [5.493, 3.075, 16.442], [6.916, 1.609, 16.926], [0.031, 3.44, 21.978], [4.072, 6.864, 18.32], [2.62, 5.192, 20.872], [1.175, 5.193, 22.396], [9.287, -0.056, 20.387], [5.439, 8.498, 18.684], [4.034, 6.938, 20.388], [6.428, 1.687, 22.398], [4.342, -0.067, 18.346], [1.173, 8.03, 15.124], [4.683, 7.91, 16.469], [9.416, -0.203, 18.243], [7.041, 1.571, 14.911], [3.123, -0.145, 16.698], [4.251, 8.225, 13.107], [6.095, 10.11, 16.939], [0.031, 6.94, 21.97], [10.416, 8.38, 17.817], [1.502, 6.941, 20.578], [3.986, 8.688, 22.345], [7.87, 8.689, 20.864], [7.39, 5.623, 15.568], [8.144, 8.753, 18.763], [6.754, 6.94, 20.577], [1.177, 8.687, 22.395], [9.023, 6.927, 18.168], [9.235, 8.691, 22.34], [3.984, 5.193, 22.35], [2.923, 3.499, 16.823], [3.45, 6.913, 14.894], [8.328, 1.732, 18.7], [9.403, 6.093, 16.268], [9.187, 0.054, 12.006], [5.55, 6.196, 14.71], [5.305, 2.695, 14.313], [0.041, 5.296, 18.436], [9.323, 2.089, 15.072], [6.356, 7.25, 12.967], [8.757, 0.547, 16.54]]}, "run_times": ["melt and quench of 2 cells with the learned potential PET-MAD, 64 runs (154 atoms): 2,004 to 4,438 s each on 4 vCPUs (AMD EPYC, Intel Xeon).", "r²SCAN relaxation, 128 runs (154 atoms): 98 to 738 s each on 16 vCPUs (AMD EPYC, Intel Xeon).", "HSE06 single point, 4 runs (154 atoms): 364 to 607 s each on 16 vCPUs (AMD EPYC)."]}